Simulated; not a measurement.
{"formula": "LiNiPO4", "space_group": "Pnma", "property": "relaxed structure and ground state", "method": {"name": "BEEF-vdW", "program": "VASP 6.6.1", "in_general": "The crystal is relaxed with density functional theory in VASP, a plane-wave PAW code, using BEEF-vdW, a nonlocal van der Waals functional that was trained on molecules, solids and surfaces, with spin. DFT starts from a learned potential's guess (PET-MAD or PET-OMat) where that lies near the starting structure, and from the starting structure too where the guess goes far. A few collinear magnetic orders are tried wherever a moment survives, and the relaxation keeps the starting symmetry unless such an order lowers it. All this is at 0 K, for perfectly ordered crystals, without zero-point energy, spin–orbit coupling or a Hubbard U. VASP gives the energies, forces and stresses, and our own optimiser moves the atoms and the cell, with the stress corrected for the finite cutoff."}, "structure": {"cell": {"a": 10.169, "b": 5.943, "c": 4.728}, "sites": [["Li", "4a", 0, 0, 0], ["Ni", "4c", 0.2245, 0.25, 0.4858], ["P", "4c", 0.4064, 0.25, 0.9175], ["O", "4c", 0.0482, 0.25, 0.7049], ["O", "4c", 0.4027, 0.25, 0.2411], ["O", "8d", 0.1648, 0.5432, 0.2764]], "relaxed_in": "BEEF-vdW", "starting_structure": "a measured one from the Crystallography Open Database", "before_relaxation": {"space_group": "Pnma", "cell": {"a": 10.032, "b": 5.854, "c": 4.677}, "sites": [["Li", "4a", 0, 0, 0], ["Ni", "4c", 0.2244, 0.25, 0.4825], ["P", "4c", 0.4057, 0.25, 0.9167], ["O", "4c", 0.0508, 0.25, 0.6978], ["O", "4c", 0.3992, 0.25, 0.2427], ["O", "8d", 0.1668, 0.5439, 0.2783]]}}, "values": {"volume_Å3_per_atom": 10.2, "density_g_per_cm3": 3.73, "formation_energy_eV_per_atom": -1.886, "band_gap_eV": 1.6, "least_direct_gap_eV": 1.64, "magnetic_order": "antiferromagnetic", "net_spin_moment_μB_per_formula_unit": 0.0, "largest_atomic_spin_moment_μB": 1.59}, "measured": ["Measured at an unlisted temperature: a = 10.032 Å, b = 5.854 Å and c = 4.677 Å (Abrahams and Easson, Acta Crystallographica C, 1993; COD 2001689). The relaxed volume is 4.0% larger. In the measured cell, the relaxed fractional coordinates put every atom within 0.05 Å of its measured place."], "notes_on_the_results": {"notes": ["Relaxed LiNiPO₄: space group Pnma, 28 atoms in the primitive cell, 10.20 Å³ per atom, 3.73 g/cm³", "Neighbours: Li has 6 O (2 at 2.10, 2 at 2.14 and 2 at 2.16 Å) [LiO₆ octahedron, angles 72 to 108°]. Ni has 6 O at 2.07 to 2.16 Å [NiO₆ octahedron, angles 69 to 113°]. P has 4 O (1 at 1.53, 1 at 1.55 and 2 at 1.58 Å). O1 has 1 P at 1.55 Å, 1 Ni at 2.07 Å and 2 Li at 2.10 Å. O2 has 1 P at 1.53 Å, 1 Ni at 2.15 Å and 2 Li at 2.16 Å. O3 has 1 P at 1.58 Å, 2 Ni at 2.09 and 2.16 Å and 1 Li at 2.14 Å. The shortest Li–Li distance is 2.97 Å, Li–Ni 3.17 Å and Ni–Ni 3.83 Å.", "Formation energy: −1.886 eV per atom, from bcc Li (space group Im-3m), ferromagnetic fcc Ni (space group Fm-3m), black P (space group Cmce; measured enthalpies usually start from red P or else from white P, which lies higher) and O₂ molecules.", "Magnetism: antiferromagnetic, with no net moment. Spins are opposed in all of the Ni–Ni pairs at 3.83 Å and in none at 4.73 Å. The spins form alternating (010) layers, 3.0 Å apart. The moments within atomic spheres, whose radii are about 0.4 of each atom's shortest bond and so grow with it, are Ni ±1.59, O1 ±0.04, O2 ±0.04 μB.", "This is the lowest state found from 13 collinear starts. On the structure relaxed from parallel spins, rougher runs with fewer k-points give the states these energies in meV per Ni, by the share of Ni–Ni pairs that are opposed: this order (all at 3.83 Å, none at 4.73 Å and all at 5.46 Å), −23; half at 3.83 Å, all at 4.73 Å and half at 5.46 Å, −17.4; half at 3.83 Å, none at 4.73 Å and half at 5.46 Å, −17.2; all at 3.83 Å, none at 4.73 Å and none at 5.46 Å, −15.5; parallel, 0. With each relaxed and with the full k-points, this state lies 24 meV per Ni below parallel spins. The list leaves out further states, from −13.3 up.", "Band gap (BEEF-vdW): 1.60 eV, indirect, from Γ to the zone-boundary point k = (0, 0.5, 0.5). The least direct gap is 1.64 eV, at the zone-boundary point k = (0, 0.5, 0.5). Here k is in the reciprocal axes of the conventional cell."]}, "run_times": {"this_calculation": ["The learned potential PET-OMat, first guess at the structure, which DFT may not use (28 atoms): 10 s on 4 vCPUs (AMD EPYC).", "VASP, BEEF-vdW single point, 19 runs: from 60 s (28 atoms, 18 k-points, light settings) to 8.6 min (56 atoms, 8 k-points, spin-polarised, light settings) on 32 vCPUs, summing to 73 min.", "The learned potential PET-OMat, finite-difference Hessian to precondition DFT's relaxation, 2 runs (28 atoms): 10 to 11 s each on 4 vCPUs (AMD EPYC).", "VASP, BEEF-vdW relaxation, 2 runs (28 atoms, 16 k-points, spin-polarised, 3 steps): 7.1 to 7.8 min each on 32 vCPUs (AMD EPYC).", "VASP, BEEF-vdW single point with band energies (28 atoms, 105 k-points, bands at 102 k-points, spin-polarised): 9.2 min on 32 vCPUs (Intel Xeon).", "Together these used 52 vCPU-hours."]}}